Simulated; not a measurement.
{"material": "amorphous Si₃N₄ on monolayer MoS₂", "family": "amorphous insulators on monolayer channels", "design": {"channel": "MoS2", "host": "Si", "guest": null, "share": 0.3, "nitrogen": 1}, "what": "one periodic stack of amorphous Si₃N₄ and monolayer MoS₂, with two interfaces", "formula": "Mo12H8N88S24Si64", "method": "A stack is periodic, with one perfect trigonal prismatic sheet of 12 formula units between the two faces of a film of the insulator. The film was melted and quenched alone by the learned potential PET-MAD, with every mass set to 25 u, and four hydrogens on each face, which extra anions balance (two H₂O in an oxide). Restraints kept it within 21 Å, the anions apart, and each hydrogen on an anion near its face. That potential, with D3's dispersion, laid the sheet on the film and set the stack's height. Then r²SCAN+rVV10 relaxed its atoms for up to about eight steps at Γ, and r²SCAN at one other k-point lined up the sheet and the film's middle by the potentials at their atoms. The insulator's edges are medians over 4 cells of the glass alone, which PET-MAD quenched and r²SCAN relaxed. They are from PBE0 with 1/ε∞ of exact exchange, in one snapshot of PET-MAD's zero-point and 300 K vibrations. The sheet is cut from the 2H crystal, as r²SCAN+rVV10 relaxes that. Its edges are the free sheet's in HSE06, each moved as spin–orbit coupling moves r²SCAN's. The code is our DFT code, but for the crystal, the spin–orbit shifts and the glass's ε∞, which are VASP's.", "check_against_measurements": {"summary": "This method failed its check, against 20 barriers for holes by photoemission on MoS₂ and WS₂ of one or more layers. A change of insulator was 1.31 eV off (root mean square), where 0.5 was allowed and predicting no change gives 1.28. The values were 1.0 eV off, and the worst, one each of TiO₂ and ZnO, 2.5 eV. Three changes of channel on silica were 0.95 eV off, against 0.57. Six conduction edges by internal photoemission were from 0.4 eV too low to 1.4 eV too high. These figures are from before hydrogen was tethered to the anions in the melt. The channel's gap, which the barrier for electrons subtracts, is unchecked, as are the density, the permittivity and the bonds.", "properties": {}}, "caveats": ["The barriers rest on the dipoles of the film's faces, which the potential and the assumed amount of hydrogen set, and the standard errors leave that out. The potential feels no long-range field, and nothing keeps a film unpolarised. So a stack's barriers are for the film's middle, between faces whose own can differ by 2 eV. An insulator that is grown on a sheet may meet it quite differently, and its screening of the sheet's gap isn't included.", "A stack has a gap if r²SCAN gives it over 0.3 eV at its one k-point. The others are averaged in, and the mean is unsound if they are the majority.", "By our own rule, a cell is partly crystallised if its cations' strongest Bragg peak is over half a perfect crystal's. Glassy ones have 0.15 to 0.4 of it, and some lie between.", "The hybrid's gaps of these glasses can miss those of real films by about 2 eV either way. Silica's is 9.9 eV against a measured 8.9 (Afanas'ev and Stesmans, 2000).", "The quick quench leaves defects in some films, such as molecules of water, or silicon with under four anions."], "this_stack": {"electron_barrier_ev": 2.317, "hole_barrier_ev": 0.249, "r2scan_gap_at_one_k_point_ev": 1.035}, "mean_of_all_stacks": {"electron_barrier_ev": 1.684, "hole_barrier_ev": 0.883, "percent_with_a_gap": 62.5}, "partly_crystallised": false, "strongest_bragg_peak_of_the_cations": 0.276, "closest_pair_across_without_hydrogen": {"atoms": "S–N", "angstrom": 3.08}, "hydrogens_on_no_anion": 0, "oxygens_with_two_or_more_hydrogens": 0, "silicons_with_under_four_anions": 5, "quench_ps": 13.8, "structure_from_learned_potential": {"lattice_angstrom": [[11.0, 0.0, 0.0], [-5.5, 9.526, 0.0], [0.0, 0.0, 25.804]], "sites_fractional": [["Mo", 0.141, 0.6546, 0.0669], ["S", 0.8106, 0.3242, 0.0063], ["S", 0.8071, 0.3196, 0.1271], ["Mo", 0.3082, 0.9887, 0.0666], ["S", 0.9733, 0.6531, 0.0074], ["S", 0.9754, 0.6567, 0.1275], ["Mo", 0.1414, 0.1549, 0.0681], ["S", 0.8088, 0.8204, 0.0061], ["S", 0.8084, 0.8227, 0.127], ["Mo", 0.3086, 0.4891, 0.0677], ["S", 0.9775, 0.1564, 0.0066], ["S", 0.9731, 0.1539, 0.1274], ["Mo", 0.4731, 0.8207, 0.0655], ["S", 0.1424, 0.4883, 0.0068], ["S", 0.1423, 0.4887, 0.1271], ["Mo", 0.4742, 0.3212, 0.0678], ["S", 0.1415, 0.99, 0.0072], ["S", 0.1427, 0.9884, 0.1279], ["Mo", 0.642, 0.6556, 0.0671], ["S", 0.3072, 0.3219, 0.0083], ["S", 0.3084, 0.3224, 0.1284], ["Mo", 0.8092, 0.988, 0.0658], ["S", 0.4741, 0.6534, 0.0068], ["S", 0.4761, 0.6579, 0.127], ["Mo", 0.6417, 0.157, 0.0654], ["S", 0.3061, 0.821, 0.0057], ["S", 0.3088, 0.8226, 0.1266], ["Mo", 0.8087, 0.4879, 0.068], ["S", 0.4737, 0.1565, 0.0061], ["S", 0.4757, 0.1544, 0.1269], ["Mo", 0.975, 0.8219, 0.067], ["S", 0.6419, 0.4867, 0.0085], ["S", 0.6414, 0.4892, 0.1279], ["Mo", 0.9752, 0.3216, 0.067], ["S", 0.6419, 0.9885, 0.0052], ["S", 0.6399, 0.9894, 0.1236], ["Si", 0.9793, 0.1576, 0.618], ["Si", 0.423, 0.891, 0.6255], ["N", 0.0795, 0.8837, 0.3533], ["N", 0.8453, 0.987, 0.629], ["N", 0.5581, 0.4074, 0.4459], ["N", 0.619, 0.2266, 0.6768], ["N", 0.8244, 0.3258, 0.7873], ["Si", 0.4978, 0.6859, 0.6648], ["Si", 0.1737, 0.277, 0.5131], ["Si", 0.0886, 0.5371, 0.2882], ["N", 0.12, 0.9437, 0.7181], ["Si", 0.5088, 0.6823, 0.7808], ["N", 0.2405, 0.6994, 0.2907], ["N", 0.5872, 0.8673, 0.4226], ["Si", 0.7483, 0.3873, 0.5476], ["N", 0.6174, 0.2796, 0.8579], ["Si", 0.4398, 0.5022, 0.8799], ["N", 0.8015, 0.1362, 0.7125], ["N", 0.4456, 0.6027, 0.4645], ["N", 0.379, 0.6514, 0.3703], ["Si", 0.6086, 0.3546, 0.289], ["N", 0.8524, 0.4375, 0.6892], ["N", 0.2877, 0.7332, 0.4624], ["Si", 0.8398, 0.4395, 0.2705], ["Si", 0.9498, 0.0693, 0.4277], ["N", 0.8563, 0.3309, 0.5265], ["N", 0.8317, 0.087, 0.465], ["Si", 0.4913, 0.3885, 0.7859], ["Si", 0.4942, 0.096, 0.5327], ["N", 0.8335, 0.106, 0.8152], ["N", 0.8556, 0.6097, 0.4036], ["N", 0.4113, 0.9687, 0.8557], ["N", 0.9408, 0.8991, 0.2608], ["N", 0.1111, 0.1404, 0.4636], ["Si", 0.2323, 0.8919, 0.8695], ["N", 0.5745, 0.0653, 0.7837], ["Si", 0.8435, 0.9663, 0.2769], ["N", 0.996, 0.3273, 0.8769], ["Si", 0.6785, 0.3932, 0.698], ["N", 0.5795, 0.3683, 0.3542], ["Si", 0.1997, 0.8225, 0.4916], ["Si", 0.9978, 0.6938, 0.8485], ["Si", 0.2567, 0.1027, 0.4739], ["N", 0.6188, 0.8337, 0.8179], ["N", 0.2, 0.0332, 0.8639], ["Si", 0.5033, 0.3771, 0.5096], ["N", 0.8673, 0.8892, 0.4118], ["N", 0.8938, 0.1456, 0.2888], ["Si", 0.495, 0.8983, 0.8119], ["N", 0.5832, 0.6881, 0.7216], ["Si", 0.0215, 0.9184, 0.868], ["Si", 0.1758, 0.4213, 0.8553], ["Si", 0.4427, 0.2996, 0.3977], ["N", 0.1265, 0.4923, 0.8031], ["N", 0.0549, 0.8019, 0.903], ["N", 0.4528, 0.288, 0.254], ["N", 0.7353, 0.5059, 0.2669], ["N", 0.9861, 0.4862, 0.2351], ["N", 0.3416, 0.3831, 0.3898], ["N", 0.1681, 0.7456, 0.8317], ["N", 0.3362, 0.1769, 0.6594], ["N", 0.6221, 0.4866, 0.6648], ["N", 0.9153, 0.9879, 0.8686], ["Si", 0.7089, 0.1064, 0.277], ["N", 0.4615, 0.5153, 0.8057], ["Si", 0.5131, 0.6442, 0.5255], ["N", 0.7029, 0.2564, 0.2766], ["Si", 0.9651, 0.6136, 0.6925], ["Si", 0.4495, 0.5633, 0.4025], ["Si", 0.0824, 0.9557, 0.2953], ["N", 0.072, 0.7254, 0.5307], ["N", 0.6404, 0.8298, 0.5341], ["N", 0.3623, 0.9391, 0.6801], ["N", 0.159, 0.1542, 0.2939], ["Si", 0.0652, 0.2453, 0.3136], ["N", 0.3239, 0.1276, 0.4091], ["Si", 0.739, 0.4007, 0.8146], ["Si", 0.9652, 0.8, 0.4049], ["N", 0.6487, 0.4229, 0.7638], ["N", 0.0601, 0.7324, 0.6442], ["Si", 0.4019, 0.7953, 0.408], ["N", 0.0667, 0.2521, 0.5638], ["Si", 0.6644, 0.5514, 0.6006], ["N", 0.3116, 0.5352, 0.8891], ["N", 0.2631, 0.9884, 0.2803], ["N", 0.6157, 0.0777, 0.4953], ["Si", 0.9814, 0.3554, 0.5717], ["N", 0.9511, 0.801, 0.8143], ["N", 0.0582, 0.1486, 0.6766], ["Si", 0.2772, 0.2054, 0.85], ["Si", 0.7992, 0.9395, 0.8131], ["N", 0.5153, 0.9513, 0.2868], ["Si", 0.6953, 0.8187, 0.3854], ["Si", 0.9615, 0.414, 0.8286], ["N", 0.673, 0.7061, 0.6273], ["N", 0.3946, 0.3305, 0.8926], ["Si", 0.9765, 0.169, 0.8549], ["Si", 0.2042, 0.6629, 0.783], ["N", 0.8168, 0.3274, 0.4225], ["N", 0.0913, 0.5181, 0.5906], ["Si", 0.1801, 0.3046, 0.4188], ["Si", 0.3201, 0.5992, 0.3085], ["Si", 0.7018, 0.6541, 0.6906], ["N", 0.8607, 0.6898, 0.7149], ["Si", 0.6724, 0.5178, 0.3978], ["Si", 0.8802, 0.0387, 0.6979], ["N", 0.5755, 0.2807, 0.5337], ["Si", 0.3401, 0.884, 0.3035], ["N", 0.8916, 0.2522, 0.6229], ["Si", 0.5759, 0.8346, 0.2784], ["N", 0.6097, 0.6102, 0.8983], ["N", 0.0401, 0.2067, 0.3803], ["N", 0.4834, 0.0514, 0.5965], ["Si", 0.6895, 0.8631, 0.6018], ["Si", 0.1094, 0.6881, 0.5874], ["Si", 0.8867, 0.4692, 0.3891], ["N", 0.3242, 0.0072, 0.5049], ["N", 0.949, 0.4859, 0.3291], ["Si", 0.2324, 0.9513, 0.3903], ["N", 0.7077, 0.9564, 0.2363], ["Si", 0.7961, 0.2602, 0.6721], ["N", 0.8671, 0.9339, 0.75], ["N", 0.3248, 0.2639, 0.5106], ["N", 0.2893, 0.7568, 0.5972], ["N", 0.1694, 0.4014, 0.4703], ["N", 0.1546, 0.2525, 0.8376], ["N", 0.6223, 0.638, 0.3855], ["Si", 0.7527, 0.1554, 0.7732], ["Si", 0.2861, 0.5806, 0.4857], ["N", 0.465, 0.6585, 0.2687], ["N", 0.3421, 0.5783, 0.5473], ["N", 0.8883, 0.5201, 0.8465], ["Si", 0.4472, 0.1137, 0.6548], ["N", 0.3382, 0.5604, 0.6556], ["Si", 0.1866, 0.8376, 0.6916], ["Si", 0.9573, 0.8428, 0.75], ["N", 0.3952, 0.2159, 0.8001], ["N", 0.1192, 0.6861, 0.7307], ["Si", 0.6601, 0.9507, 0.4817], ["N", 0.7074, 0.8726, 0.3228], ["N", 0.3423, 0.8916, 0.3719], ["N", 0.5621, 0.5266, 0.5464], ["N", 0.5516, 0.8498, 0.6382], ["N", 0.385, 0.7398, 0.7802], ["N", 0.1686, 0.4331, 0.3014], ["Si", 0.4946, 0.1322, 0.824], ["N", 0.1218, 0.8754, 0.4435], ["Si", 0.1808, 0.0991, 0.6848], ["Si", 0.3024, 0.1568, 0.2729], ["N", 0.7955, 0.5251, 0.582], ["Si", 0.2692, 0.5918, 0.6034], ["Si", 0.7848, 0.218, 0.4724], ["H", 0.0079, 0.5201, 0.1984], ["H", 0.4531, 0.3666, 0.233], ["H", 0.4468, 0.6257, 0.2311], ["H", 0.7072, 0.9614, 0.197], ["H", 0.6512, 0.582, 0.9276], ["H", 0.4771, 0.3163, 0.9004], ["H", 0.6687, 0.2632, 0.8875], ["H", 0.6456, 0.7144, 0.8995]]}, "structure_after_r2scan": {"lattice_angstrom": [[11.0, 0.0, 0.0], [-5.5, 9.526, 0.0], [0.0, 0.0, 25.804]], "sites_fractional": [["Mo", 0.1038, 0.6393, 0.0638], ["S", 0.7716, 0.3077, 0.004], ["S", 0.7708, 0.3044, 0.1257], ["Mo", 0.2706, 0.9726, 0.0643], ["S", 0.9347, 0.6379, 0.0046], ["S", 0.9389, 0.6401, 0.1257], ["Mo", 0.1039, 0.1396, 0.0659], ["S", 0.7715, 0.8059, 0.0047], ["S", 0.7714, 0.8064, 0.1258], ["Mo", 0.2719, 0.473, 0.0644], ["S", 0.9384, 0.1393, 0.0043], ["S", 0.9364, 0.1398, 0.1257], ["Mo", 0.4367, 0.8053, 0.0638], ["S", 0.1051, 0.4724, 0.0034], ["S", 0.1058, 0.4729, 0.1238], ["Mo", 0.436, 0.3048, 0.0655], ["S", 0.103, 0.9741, 0.005], ["S", 0.1055, 0.9727, 0.1259], ["Mo", 0.6046, 0.6395, 0.0655], ["S", 0.2693, 0.3047, 0.0048], ["S", 0.2708, 0.3069, 0.1262], ["Mo", 0.7709, 0.9727, 0.0646], ["S", 0.4392, 0.6389, 0.0041], ["S", 0.4374, 0.6403, 0.1253], ["Mo", 0.604, 0.1404, 0.0641], ["S", 0.2705, 0.8061, 0.0031], ["S", 0.2703, 0.8053, 0.1245], ["Mo", 0.7713, 0.4721, 0.0662], ["S", 0.4368, 0.1403, 0.0037], ["S", 0.437, 0.1379, 0.1252], ["Mo", 0.9379, 0.8061, 0.0653], ["S", 0.6041, 0.4706, 0.0063], ["S", 0.6034, 0.4719, 0.1264], ["Mo", 0.9376, 0.306, 0.0644], ["S", 0.6048, 0.9732, 0.0034], ["S", 0.6013, 0.9726, 0.1235], ["Si", 0.9896, 0.1622, 0.6188], ["Si", 0.4322, 0.8948, 0.6253], ["N", 0.0866, 0.888, 0.3531], ["N", 0.8553, 0.9919, 0.6291], ["N", 0.5665, 0.4119, 0.4457], ["N", 0.6297, 0.2298, 0.6774], ["N", 0.8316, 0.3262, 0.7879], ["Si", 0.5063, 0.6903, 0.6654], ["Si", 0.1835, 0.2828, 0.5132], ["Si", 0.0948, 0.5407, 0.2888], ["N", 0.131, 0.9473, 0.7197], ["Si", 0.5168, 0.6841, 0.7813], ["N", 0.2471, 0.7027, 0.2911], ["N", 0.5957, 0.8714, 0.4226], ["Si", 0.7576, 0.3908, 0.5481], ["N", 0.6253, 0.2812, 0.8586], ["Si", 0.4488, 0.5058, 0.8799], ["N", 0.81, 0.1374, 0.7129], ["N", 0.4545, 0.6075, 0.4648], ["N", 0.3872, 0.6563, 0.3705], ["Si", 0.615, 0.3598, 0.2887], ["N", 0.8621, 0.441, 0.6904], ["N", 0.2972, 0.7385, 0.4632], ["Si", 0.8461, 0.4424, 0.2708], ["Si", 0.9578, 0.073, 0.4282], ["N", 0.8645, 0.333, 0.527], ["N", 0.8393, 0.0902, 0.4652], ["Si", 0.4967, 0.3886, 0.7857], ["Si", 0.5027, 0.1005, 0.5332], ["N", 0.8414, 0.1069, 0.8158], ["N", 0.8641, 0.6136, 0.4035], ["N", 0.4204, 0.9699, 0.8572], ["N", 0.9497, 0.9052, 0.2596], ["N", 0.1197, 0.1451, 0.4637], ["Si", 0.2415, 0.8932, 0.8712], ["N", 0.5824, 0.0666, 0.7847], ["Si", 0.851, 0.9706, 0.2762], ["N", 0.0026, 0.3279, 0.8778], ["Si", 0.6877, 0.3962, 0.6987], ["N", 0.5875, 0.3747, 0.3538], ["Si", 0.2084, 0.8282, 0.4923], ["Si", 0.0068, 0.6948, 0.8495], ["Si", 0.2659, 0.1083, 0.474], ["N", 0.6275, 0.8357, 0.8183], ["N", 0.2105, 0.0359, 0.8681], ["Si", 0.5134, 0.382, 0.5096], ["N", 0.8761, 0.8935, 0.4119], ["N", 0.8997, 0.1494, 0.288], ["Si", 0.5036, 0.9, 0.813], ["N", 0.592, 0.6919, 0.7221], ["Si", 0.0314, 0.9211, 0.8695], ["Si", 0.1829, 0.422, 0.8569], ["Si", 0.4504, 0.3047, 0.3975], ["N", 0.135, 0.493, 0.8043], ["N", 0.0628, 0.8028, 0.9038], ["N", 0.4585, 0.2948, 0.254], ["N", 0.7422, 0.5091, 0.2653], ["N", 0.9926, 0.4901, 0.2354], ["N", 0.3489, 0.388, 0.3902], ["N", 0.1779, 0.7454, 0.8345], ["N", 0.348, 0.1816, 0.6618], ["N", 0.6324, 0.4906, 0.6653], ["N", 0.925, 0.9906, 0.8696], ["Si", 0.714, 0.1101, 0.2769], ["N", 0.4693, 0.517, 0.8066], ["Si", 0.5227, 0.6478, 0.5259], ["N", 0.7075, 0.2599, 0.2773], ["Si", 0.9752, 0.617, 0.6934], ["Si", 0.4581, 0.5683, 0.4029], ["Si", 0.0893, 0.9613, 0.2956], ["N", 0.0797, 0.7354, 0.5316], ["N", 0.6496, 0.8331, 0.5343], ["N", 0.3717, 0.9414, 0.6804], ["N", 0.1653, 0.1581, 0.2946], ["Si", 0.0707, 0.2487, 0.3138], ["N", 0.3327, 0.1324, 0.4092], ["Si", 0.7461, 0.4014, 0.8149], ["Si", 0.9738, 0.8041, 0.4049], ["N", 0.6549, 0.4235, 0.7644], ["N", 0.0725, 0.7358, 0.6455], ["Si", 0.4107, 0.8004, 0.4085], ["N", 0.0768, 0.2566, 0.5643], ["Si", 0.6739, 0.5548, 0.6011], ["N", 0.3184, 0.5348, 0.8913], ["N", 0.2719, 0.9941, 0.2806], ["N", 0.6235, 0.0799, 0.496], ["Si", 0.9911, 0.3601, 0.5721], ["N", 0.9628, 0.8048, 0.8154], ["N", 0.0678, 0.1498, 0.6773], ["Si", 0.2871, 0.2075, 0.8526], ["Si", 0.8085, 0.9407, 0.814], ["N", 0.5226, 0.9543, 0.2864], ["Si", 0.7041, 0.8239, 0.3855], ["Si", 0.9692, 0.415, 0.829], ["N", 0.6832, 0.7101, 0.6276], ["N", 0.4077, 0.3353, 0.8939], ["Si", 0.9842, 0.1705, 0.8554], ["Si", 0.2122, 0.6642, 0.7846], ["N", 0.8213, 0.3298, 0.4232], ["N", 0.1015, 0.5241, 0.5895], ["Si", 0.1869, 0.3096, 0.4186], ["Si", 0.3271, 0.6032, 0.3091], ["Si", 0.7109, 0.6577, 0.6913], ["N", 0.8699, 0.6929, 0.7157], ["Si", 0.6806, 0.5229, 0.3978], ["Si", 0.8899, 0.041, 0.6987], ["N", 0.585, 0.2852, 0.5335], ["Si", 0.3471, 0.8877, 0.3035], ["N", 0.9039, 0.2583, 0.624], ["Si", 0.583, 0.8373, 0.2783], ["N", 0.6196, 0.6166, 0.8977], ["N", 0.0463, 0.2097, 0.3804], ["N", 0.4927, 0.0566, 0.5971], ["Si", 0.6999, 0.867, 0.602], ["Si", 0.1191, 0.6942, 0.5874], ["Si", 0.8927, 0.4715, 0.3896], ["N", 0.3334, 0.0135, 0.5048], ["N", 0.9538, 0.4871, 0.3291], ["Si", 0.241, 0.9564, 0.3901], ["N", 0.7142, 0.9579, 0.2352], ["Si", 0.8064, 0.2639, 0.673], ["N", 0.8776, 0.9367, 0.751], ["N", 0.3346, 0.2702, 0.51], ["N", 0.3, 0.7624, 0.5956], ["N", 0.177, 0.4062, 0.4703], ["N", 0.1634, 0.2537, 0.8404], ["N", 0.6308, 0.6433, 0.3854], ["Si", 0.7605, 0.1559, 0.7735], ["Si", 0.2949, 0.5852, 0.4865], ["N", 0.4707, 0.6612, 0.2682], ["N", 0.3517, 0.5803, 0.5478], ["N", 0.8962, 0.5217, 0.8463], ["Si", 0.4574, 0.1167, 0.6561], ["N", 0.3458, 0.5662, 0.6566], ["Si", 0.1971, 0.8405, 0.693], ["Si", 0.9675, 0.8453, 0.7508], ["N", 0.402, 0.216, 0.8017], ["N", 0.1277, 0.6894, 0.7328], ["Si", 0.6684, 0.9535, 0.4823], ["N", 0.7151, 0.8768, 0.3224], ["N", 0.3502, 0.8955, 0.3717], ["N", 0.5734, 0.5314, 0.5465], ["N", 0.561, 0.8533, 0.6379], ["N", 0.3931, 0.7414, 0.7815], ["N", 0.1749, 0.4373, 0.3021], ["Si", 0.5021, 0.1333, 0.8248], ["N", 0.1305, 0.8782, 0.4431], ["Si", 0.1916, 0.1026, 0.6863], ["Si", 0.3093, 0.162, 0.2738], ["N", 0.8052, 0.5285, 0.5827], ["Si", 0.2788, 0.5968, 0.6036], ["Si", 0.7914, 0.2201, 0.4731], ["H", 0.0136, 0.5266, 0.1989], ["H", 0.4552, 0.3776, 0.2379], ["H", 0.4475, 0.6323, 0.2304], ["H", 0.7129, 0.9617, 0.196], ["H", 0.6607, 0.5895, 0.9274], ["H", 0.4938, 0.3244, 0.8985], ["H", 0.6778, 0.2648, 0.8878], ["H", 0.656, 0.721, 0.8978]]}, "definitions": "The barrier for holes is the channel's valence edge less the insulator's, and that for electrons is the insulator's conduction edge less the channel's. By our own rule, the glass's valence edge passes over one filled level for every 20 anions, which in oxides usually puts it 0.2 to 0.7 eV under the highest, and with nitrogen can put it further. Its conduction edge passes over up to as many empty levels that are spread over fewer than ten atoms.", "run_times": ["r²SCAN and HSE06 on the channel in our DFT code, 2 runs (3 to 12 atoms): 8 to 30 s each on 16 vCPUs (AMD EPYC, Intel Xeon).", "melt, quench and vibrations of the glass with PET-MAD, 6 runs (133 atoms): 1,193 to 2,616 s each on 4 vCPUs (AMD EPYC, Intel Xeon).", "r²SCAN relaxation of the glass in our DFT code, 4 runs (133 atoms): 79 to 290 s each on 16 vCPUs (AMD EPYC, Intel Xeon).", "levels of the glass in our DFT code, once with HSE06 and twice with dielectric-dependent PBE0, 4 runs (133 atoms): 159 to 554 s each on 16 vCPUs (AMD EPYC).", "r²SCAN relaxation of the glass in our DFT code, with no result, 2 runs: 426 to 489 s each on 16 vCPUs (AMD EPYC, Intel Xeon).", "melt and quench of the film with PET-MAD, 16 runs (160 atoms): 2,621 to 3,256 s each on 4 vCPUs (AMD EPYC).", "relaxation of the sheet on the film with PET-MAD and D3, 16 runs (196 atoms): 374 to 828 s each on 4 vCPUs (AMD EPYC, Intel Xeon).", "r²SCAN+rVV10 relaxation of the stack in our DFT code, 16 runs (196 atoms): 67 to 146 s each on 16 vCPUs (AMD EPYC)."]}